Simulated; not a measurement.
{"formula": "Mg4Ag15Sn", "space_group": "P4/mmm", "property": "electric field gradients and quadrupole couplings", "method": {"name": "r²SCAN", "program": "dft", "known_error": "In our tests on 74 crystals, 83 quadrupole couplings of various elements lay typically 10% from the measured ones, and within 25% four times in five, though small ones can be far off."}, "notes": ["The gradients are for atoms at rest. Vzz is the tensor's principal value of largest size. A coupling is the size of eQVzz/h, for the isotope's tabulated quadrupole moment Q (Stone, IAEA, INDC(NDS)-0833, 2021). A site's number counts its element's sites in the structure's order.", "Spin–orbit coupling is left out, which can move the gradients at and beside Sn. In our tests it moved some heavy elements' by next to nothing, and Bi's in Bi₂Se₃ by over half.", "The remaining notes are on the crystal's structure and ground state.", "r²SCAN puts grey tin, the reference for Sn, about 0.1 eV per atom too far below white tin, the metal (against the real difference in Mehl et al., arXiv:2010.07168). So a metal's formation energy can be about 0.1 eV too high for each Sn atom, as our fit to measured intermetallics also finds, with a wide scatter. That changes its energy above the hull only where elemental Sn is a competing phase."], "caution": "Some of these results are doubtful; see the notes after them.", "structure": {"cell": {"a": 4.16, "c": 20.49}, "sites": [["Mg", "2g", 0, 0, 0.2037], ["Mg", "2g", 0, 0, 0.4013], ["Ag", "1c", 0.5, 0.5, 0], ["Ag", "2e", 0, 0.5, 0.5], ["Ag", "2h", 0.5, 0.5, 0.2033], ["Ag", "2h", 0.5, 0.5, 0.4012], ["Ag", "4i", 0, 0.5, 0.1045], ["Ag", "4i", 0, 0.5, 0.3025], ["Sn", "1a", 0, 0, 0]], "relaxed_in": "r²SCAN", "starting_structure": "a calculated one from the Alexandria database"}, "values": {"sites": {"Mg1": {"Vzz_1e21_V_per_m2": 0.15, "asymmetry": 0.0, "Vzz_axis": "along c", "isotope": "25Mg", "quadrupole_coupling_size_MHz": 0.732, "highest_NQR_line_MHz": 0.22}, "Mg2": {"Vzz_1e21_V_per_m2": 0.0}, "Ag1": {"Vzz_1e21_V_per_m2": -1.1, "asymmetry": 0.0}, "Ag2": {"Vzz_1e21_V_per_m2": -3.24, "asymmetry": 0.18}, "Ag3": {"Vzz_1e21_V_per_m2": -3.19, "asymmetry": 0.0}, "Ag4": {"Vzz_1e21_V_per_m2": -2.81, "asymmetry": 0.0}, "Ag5": {"Vzz_1e21_V_per_m2": -3.07, "asymmetry": 0.31}, "Ag6": {"Vzz_1e21_V_per_m2": -3.49, "asymmetry": 0.02}, "Sn": {"Vzz_1e21_V_per_m2": null}}}, "ground_state": {"method": "r²SCAN", "program": "dft", "energy_above_hull_meV_per_atom": 13, "magnetic_order": "none"}, "notes_on_the_results": {"notes": ["In 10²¹ V/m², Vzz comes out as +1.0 (asymmetry 0.00) at Sn. That isn't given as a value, since it changes much with the k-points.", "At Mg1, a coarser mesh of k-points changes the gradient by 9%.", "At Mg2, Vzz is under 0.005 in size, and is counted as zero.", "At Ag1, Ag2, Ag3, Ag4, Ag5 and Ag6, a coarser mesh of k-points may change the gradient by up to a quarter, or by 0.04 × 10²¹ V/m² where it is small."]}, "run_times": {"this_property": ["r²SCAN single point with electric field gradients, 2 runs (20 atoms): 25 s (288 k-points) and 31 s (512 k-points) on 16 vCPUs (Intel Xeon)."]}}